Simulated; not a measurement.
{"formula": "C5H9LiO2", "space_group": "P2_1/c", "property": "relaxed structure and formation energy", "method": {"name": "r²SCAN+rVV10", "program": "dft", "known_error": "On molecular and organic crystals with hydrogen in our tests, none with a Hubbard U, it put 14 formation energies 0.1 eV per atom below their measured enthalpies, and made volumes 5% too small, on average. Its competing phases and elements may have used any of our builds. Put on one zero, their energies agreed within 0.13 meV per atom in nine of ten, but about one magnetic run in fifty ended in another state."}, "notes": ["The hull is built from a list of measured and predicted phases of these elements, in the same method. Most of those were relaxed by a learned potential and then loosely by DFT, which in a few left the potential's cell as it was.", "The formation energy leaves out zero-point energy, which matters with so much hydrogen.", "An organic compound can lie far above the hull and still keep, since its bonds change only over high barriers.", "The groups are judged by their atoms' distances, and leave out bonds to metals.", "A label such as H1 counts that element's sites, in the structure's order.", "The formation energy is relative to bcc Li, H₂ molecules, graphite and O₂ molecules.", "Our list of phases has no other structure of this formula, so none was compared.", "The gap in r²SCAN+rVV10 is typically 20 to 30% too narrow, by our tests."], "values": {"formation_energy_eV_per_atom": -0.556, "energy_above_hull_meV_per_atom": 51, "cohesive_energy_eV_per_atom": 4.49, "band_gap_eV": 5.7, "gap_is_direct": true, "least_direct_gap_eV": 5.7, "density_g_per_cm3": 1.25, "volume_Å3_per_atom": 8.42, "magnetic_order": "none", "covalent_groups_of_non_metals_per_formula_unit": {"C5H9O2": 1}, "dimensions_of_bonding": 2, "is_polar": false, "nearest_neighbours_Å": {"H–C": 1.09, "C–O": 1.26, "Li–O": 1.9}, "neighbours": {"Li": "4 O (3 at 1.90 and 1 at 1.98 Å) [LiO₄ tetrahedron, angles 96 to 116°]", "H1, H2, H3, H4, H5, H6, H7, H8 and H9": "1 C at 1.09 to 1.10 Å", "C1": "2 O at 1.26 and 1.27 Å (123° apart) and 1 C at 1.51 Å", "C2, C3 and C4": "2 H at 1.09 to 1.10 Å (105 to 106° apart) and 2 C at 1.51 to 1.52 Å (C–C–C 112 to 114°)", "C5": "3 H at 1.09 Å and 1 C at 1.52 Å", "O1 and O2": "1 C at 1.26 to 1.27 Å and 2 Li at 1.90 to 1.98 Å"}, "shortest_distances_of_other_pairs_Å": {"Li–Li": 2.6}, "lowest_mixture_of_other_formulas": [{"formula": "CH4", "space_group": "I-43m", "share_of_atoms": 0.588, "formation_energy_eV_per_atom": -0.258, "structure_is_from": "the Materials Project"}, {"formula": "Li2CO3", "space_group": "C2/c", "share_of_atoms": 0.176, "formation_energy_eV_per_atom": -2.05, "structure_is_from": "the Materials Project"}, {"formula": "C", "share_of_atoms": 0.147}, {"formula": "H2O", "space_group": "R-3", "share_of_atoms": 0.088, "formation_energy_eV_per_atom": -1.067, "structure_is_from": "the Materials Project"}], "energy_above_that_mixture_meV_per_atom": 51}, "measured": ["Measured at 100 K: a = 14.181 Å, b = 4.889 Å, c = 8.630 Å and β = 95.81° (The Journal of Physical Chemistry B, 2009; COD 1516389). The relaxed volume is 3.8% smaller. In the measured cell, the relaxed fractional coordinates put every atom but H within 0.09 Å of its measured place, and every H within 0.32 Å. A measured place of H is often rough, above all where it was found with X-rays, which hardly see H and put it too near the atom that it is bonded to.", "The calculation began from the structure of COD 1516390 (The Journal of Physical Chemistry B, 2009, doi:10.1021/jp9047715).", "Measured: volume 8.75 Å³/atom (100 K, diffraction)."], "structure": {"cell": {"a": 14.182, "b": 4.891, "c": 8.311, "beta": 96.84}, "sites": [["Li", "4e", 0.0036, 0.0998, 0.1459], ["H", "4e", 0.1488, 0.1551, 0.4063], ["H", "4e", 0.214, 0.196, 0.5954], ["H", "4e", 0.2235, 0.7984, 0.8695], ["H", "4e", 0.2825, 0.7142, 0.566], ["H", "4e", 0.3143, 0.1056, 0.291], ["H", "4e", 0.3687, 0.1414, 0.4902], ["H", "4e", 0.3898, 0.6336, 0.2802], ["H", "4e", 0.4481, 0.6897, 0.4769], ["H", "4e", 0.4754, 0.6034, 0.8143], ["C", "4e", 0.1027, 0.5948, 0.0889], ["C", "4e", 0.182, 0.0401, 0.5118], ["C", "4e", 0.2563, 0.6573, 0.9621], ["C", "4e", 0.3397, -0.0106, 0.4005], ["C", "4e", 0.4178, 0.7077, 0.8657], ["O", "4e", 0.0584, 0.047, 0.6832], ["O", "4e", 0.083, 0.6587, 0.5561]], "relaxed_in": "r²SCAN+rVV10", "before_relaxation": {"source": "a measured one from the Crystallography Open Database", "space_group": "P2_1/c", "cell": {"a": 14.358, "b": 4.941, "c": 8.846, "beta": 93.92}, "sites": [["Li", "4e", 0.0019, 0.0985, 0.1442], ["H", "4e", 0.1523, 0.157, 0.4327], ["H", "4e", 0.2105, 0.1617, 0.5885], ["H", "4e", 0.2183, 0.7432, 0.8701], ["H", "4e", 0.2705, 0.7349, 0.5309], ["H", "4e", 0.3109, 0.1186, 0.3087], ["H", "4e", 0.3583, 0.1261, 0.4734], ["H", "4e", 0.3826, 0.7054, 0.2665], ["H", "4e", 0.4297, 0.7116, 0.4316], ["H", "4e", 0.4579, 0.5744, 0.8121], ["C", "4e", 0.0987, 0.5898, 0.0885], ["C", "4e", 0.1784, 0.0436, 0.5146], ["C", "4e", 0.2485, 0.6389, 0.9524], ["C", "4e", 0.332, 0.0069, 0.3945], ["C", "4e", 0.4074, 0.6794, 0.8469], ["O", "4e", 0.0584, 0.0448, 0.6856], ["O", "4e", 0.0753, 0.6725, 0.5501]]}}, "notes_on_the_results": {"notes": ["DFT reaches this structure both by itself and after a learned potential has taken the relaxation's first steps. No distortion of lower symmetry was looked for, except any that an order of spins or orbitals brings, so the crystal may be unstable against one.", "Its volume ends 9% smaller and its cell's c ends 6% shorter than in the measured structure from which it began. The calculation leaves out thermal and zero-point expansion.", "Through its 4 O, Li shares an edge with 1 Li, and corners with 2 Li (Li–O–Li 104°). That count leaves out C.", "The strongest bonds, judged by their lengths, form layers, and the shortest contact between those is H–H at 2.37 Å. Between atoms other than H it is C–C at 3.65 Å.", "The relaxed crystal is itself among the listed phases, and the Materials Project or the COD lists a sample in its space group.", "No moments survive from a start with parallel spins.", "The band gap is direct, at the zone-boundary point k = (0.5, 0, 0). Here k is in the reciprocal axes of the conventional cell."]}, "run_times": {"relaxation_and_ground_state": ["The learned potential PET-MAD, first guess at the structure, which DFT may not use (68 atoms): 22 s on 4 vCPUs (Intel Xeon).", "r²SCAN+rVV10 single point, 2 runs (68 atoms, 16 k-points, spin-polarised): 11 s each on 16 vCPUs (AMD EPYC).", "r²SCAN+rVV10 relaxation, 5 runs (68 atoms): from 9 s (18 k-points, 2 steps) to 25 s (80 k-points, 2 steps) on 16 vCPUs (AMD EPYC), summing to 91 s.", "r²SCAN+rVV10 single point with band energies, 2 runs (68 atoms, 18 k-points): 8 s (bands at 5 k-points) and 18 s (bands at 54 k-points) on 16 vCPUs (AMD EPYC).", "Together these used 39 vCPU-minutes."]}}